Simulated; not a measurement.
{"material": "amorphous As₂₅Sb₁₄Se₆₁", "nominal_atomic_percent": {"As": 25.0, "Sb": 14.0, "Se": 61.0}, "how_its_cells_were_made": "A learned potential (a NEP) cooled 6 melts of about 100 atoms (starting temperature 1200 K) at 0.7 K/ps, under 0.3 GPa, and another, PET-MAD, annealed them. VASP, in r²SCAN+rVV10 without spin, then relaxed each glass's atoms and volume at 0 K. The melts were cooled under a load, which was chosen to bring six trial glasses near their measured densities. So fast a quench leaves more disorder than a real glass has, and the composition may really crystallise or unmix.", "cell": "Number 5 of 6. One cell's values scatter about the glass's.", "atoms_in_the_cell": {"As": 24, "Sb": 14, "Se": 60}, "structure": {"method": "A learned potential's quench, last relaxed in r²SCAN+rVV10 by our DFT code.", "cubic_cell_side_angstrom": 14.141, "positions_angstrom": {"As": [[12.96, 2.98, 3.15], [6.76, 3.21, 5.19], [12.05, 1.03, 11.89], [5.97, 2.02, 10.19], [11.72, 0.97, 5.95], [0.48, 6.15, 3.27], [1.13, 10.45, 10.55], [7.79, 8.02, 8.6], [1.79, 0.46, 3.37], [11.39, 9.88, 3.91], [4.47, 10.85, 7.86], [9.65, 4.16, 1.45], [13.41, 0.36, 1.21], [9.89, 5.51, 9.47], [3.83, 13.56, 5.98], [7.48, 1.64, 2.15], [5.44, 2.48, 13.5], [9.1, 12.44, 5.01], [2.15, 13.31, 8.98], [8.41, 1.29, 7.57], [13.05, 4.21, 11.57], [6.37, 9.8, 2.49], [7.59, 11.69, 9.83], [7.87, 10.44, 13.21]], "Sb": [[6.12, 6.24, 3.55], [1.12, 2.43, 7.21], [3.27, 5.57, 0.2], [13.15, 6.69, 8.77], [2.84, 9.31, 3.51], [4.06, 7.01, 7.33], [2.37, 5.34, 10.76], [2.58, 13.85, 13.47], [11.95, 8.12, 1.07], [1.51, 8.72, 13.79], [10.07, 13.3, 2.61], [7.29, 7.01, 0.04], [10.89, 11.31, 11.45], [4.87, 12.69, 2.29]], "Se": [[11.33, 13.84, 10.18], [4.25, 12.38, 9.76], [8.15, 1.05, 9.97], [12.38, 4.29, 5.2], [5.22, 9.46, 4.64], [2.27, 12.48, 4.41], [8.87, 2.16, 0.26], [10.88, 3.12, 11.85], [5.82, 13.66, 4.77], [13.37, 4.07, 9.15], [2.79, 6.7, 3.64], [11.66, 13.81, 13.81], [9.76, 9.07, 12.7], [6.61, 6.76, 6.93], [3.67, 0.89, 1.87], [1.66, 8.98, 6.0], [5.41, 0.52, 12.05], [0.68, 6.26, 13.75], [4.72, 4.45, 4.98], [12.08, 4.23, 1.27], [7.19, 3.37, 7.57], [4.37, 8.84, 9.21], [9.64, 5.81, 13.84], [2.69, 1.51, 9.08], [0.93, 12.89, 11.07], [2.95, 1.64, 5.25], [10.91, 12.92, 6.56], [6.84, 11.08, 7.58], [7.88, 6.36, 10.42], [13.77, 9.78, 12.28], [4.03, 6.81, 12.16], [12.59, 13.37, 3.2], [13.79, 0.32, 7.14], [10.56, 2.37, 7.55], [9.72, 10.76, 9.18], [0.14, 5.62, 5.6], [1.31, 7.44, 9.61], [9.36, 1.42, 3.75], [3.06, 3.19, 13.3], [0.51, 10.96, 6.81], [0.13, 9.27, 1.79], [10.69, 10.33, 1.61], [8.87, 12.54, 12.52], [3.95, 4.8, 8.79], [0.84, 12.72, 0.93], [11.65, 6.64, 10.94], [4.75, 8.77, 1.13], [13.56, 10.29, 8.78], [7.07, 13.59, 1.21], [6.18, 4.93, 1.15], [8.21, 4.97, 4.38], [11.46, 7.49, 3.57], [8.11, 8.02, 2.34], [9.25, 10.04, 5.02], [0.08, 1.89, 11.89], [1.02, 3.76, 2.75], [6.55, 9.95, 11.23], [4.01, 11.81, 13.84], [6.44, 3.82, 11.8], [9.87, 7.08, 7.64]]}}, "density": {"method": "The volume that VASP's r²SCAN+rVV10 gave after the learned potential's quench.", "known_error": "It was about 4% under the measured density in 32 chalcogenide glasses and films.", "g_per_cm3": 4.84}, "thermal_conductivity": {"method": "Calculated by the harmonic theory of Allen and Feldman, in r²SCAN+rVV10 without spin, by our plane-wave PAW DFT code. That relaxed the cell's atoms again at its volume, to 0.003 eV/Å, and found its force constants by perturbation theory, at 300 eV and Γ. They were interpolated to 4×4×4 wavevectors, with the long-ranged forces of the Born charges. A mode's diffusivity sums its couplings to the others by the heat flux, and we gave that sum's delta function a Gaussian's standard deviation of 0.36 meV, which is four spacings of the lower half of the modes. The modes have Bose–Einstein statistics, and the structure is frozen at every temperature. Anharmonicity, the long free paths of sound waves, any electrons' heat and a film's interfaces are left out.", "known_error": "It usually reads low, and it failed its check on changes. For about 35 chalcogenide glasses and films at room temperature, it gave a median of about 0.75 of the measured value, and 0.6 to 1.15 for eight in ten. Most bulk selenides read about 0.7, as did Ge₂Sb₂Te₅, the best-measured film, while one laboratory's films and two Te-rich glasses mostly read high. It followed the changes among bulk Ge–Ga–Se glasses, but among like tellurides it did worse than assuming none. Other temperatures are unchecked, and many such glasses soften or crystallise below 600 K.", "at_300_k_w_per_m_k": 0.165, "along_x_y_and_z_at_300_k_w_per_m_k": [0.189, 0.156, 0.15], "by_temperature_w_per_m_k": {"100 K": 0.149, "150 K": 0.158, "200 K": 0.162, "250 K": 0.164, "300 K": 0.165, "400 K": 0.166, "500 K": 0.167, "600 K": 0.167}}, "run_times": ["r²SCAN+rVV10 relaxation, perturbation theory with a field and Allen–Feldman sums in our DFT code (98 atoms): 872 s on 16 vCPUs (AMD EPYC)."]}